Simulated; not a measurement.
{"formula": "Bi3Ga5O12", "space_group": "Ia-3d", "property": "point defect", "of": {"defect": "interstitial Ga"}, "method": {"name": "DD-RSH-CAM supercell at one k-point, with the atoms held where r²SCAN left them after a search in PBEsol, and corrected for its size", "program": "VASP 6.6.1, with our DFT code for the band gap and the permittivities, and pydefect 0.10.1 for the correction"}, "notes": ["Charges from +3 to +1 were calculated, in a supercell of 80 atoms whose images lie 10.9 Å apart. There, at one mean-value k-point, away from Γ, VASP relaxed eight defect structures with PBEsol, and then, with r²SCAN, the best at each charge that the defect held. A relaxation stops, often at its first step in the second functional, once it is predicted to gain under 4 meV more in the first or 8 meV in the second, and that gain is counted. One that runs out of steps may have up to 50 meV left. The size correction (after Kumagai and Oba) uses a static permittivity of 54.", "Only its likeliest places were calculated, so a lower one may have been missed. Only the nearest neighbours are listed, so longer bonds may be left out.", "In our tests on nine oxides of Zn, Cd or main-group metals, DD-RSH-CAM's gap was always wider than the measured one, by 0.7 eV on average. So this gap may be too wide, and levels may lie nearer one edge or both than is given.", "The remaining notes are on the crystal's structure and ground state.", "With spin–orbit coupling a gap in r²SCAN is usually too narrow, so it needn't be nearer the real one than the gap without."], "caution": "Some of these results are doubtful; see the notes after them.", "values": {"host_band_gap_eV": 5.16, "stable_charges": null, "transition_levels": [{"charges": "+3/+1", "above_valence_band_eV": 3.62, "below_conduction_band_eV": 1.53}, {"charges": "+1/0", "above_valence_band_eV": null, "below_conduction_band_eV": null}]}, "structure": {"cell": {"a": 12.534}, "sites": [["Bi", "24c", 0.125, 0, 0.25], ["Ga", "16a", 0, 0, 0], ["Ga", "24d", 0.375, 0, 0.25], ["O", "96h", 0.0311, 0.0514, 0.6478]], "relaxed_in": "r²SCAN", "starting_structure": "a calculated one from the Alexandria database"}, "ground_state": {"method": "r²SCAN", "program": "our DFT code", "energy_above_hull_meV_per_atom": 25, "magnetic_order": "none"}, "notes_on_the_results": {"notes": ["VASP then ran DD-RSH-CAM on three of the defect's structures and on the perfect cell, with the atoms held. Those are the states that were stable in r²SCAN or might become so, and the hybrid hasn't tested any other charge. The valence-band top is the perfect cell's highest level, moved by r²SCAN's step from its k-point to the true top, and the gap of 5.2 eV is DD-RSH-CAM's by our DFT code. These values leave out spin–orbit coupling, which narrows the ground state's gap by 0.59 eV. DD-RSH-CAM's share of exact exchange falls from 100% at short range to 20% at long range, which is the inverse of the crystal's electronic permittivity, and is half way between at 0.4 Å.", "The study in r²SCAN has these doubts. No charge more negative than +1 was calculated. The defect may rearrange again to take more carriers, so which of those are stable isn't known. The hybrid ran only on its structures, so a level beside a charge of 0 isn't settled here either.", "As the Fermi level rises through the gap, the defect's charge seems to go from +3 to +1, then 0. (+3/+1) lies 3.62 eV above the valence-band top and 1.53 eV below the conduction-band bottom. It takes more than one electron at once (negative U), and there the charge +2 lies 0.40 eV higher. (+1/0) isn't settled: at a charge of 0, its electron might trap itself in so polar a crystal, and no distortion that would trap it was calculated. It isn't known whether the defect can turn negative.", "Counting from the valence-band top, the study from r²SCAN's energies, in HSE06's gap of 4.4 eV, has (+3/+1) at 2.92 eV; (+1/0) not settled. That puts (+3/+1) 1.49 eV below HSE06's conduction-band bottom. Not all of that study's levels are settled.", "At a charge of +3, it has 4 O at 1.81 to 1.90 Å, and one Ga atom has moved 1.0 Å away from it. At a charge of +1, it has 4 O at 1.88 to 2.11 Å, and one Bi atom has moved 0.9 Å away from it.", "The remaining notes are on the crystal's structure and ground state.", "The ground state's band edges weren't searched for again with spin–orbit coupling, so its gap with that may be too wide.", "Without spin–orbit coupling, a wide gap in r²SCAN of an oxide of Bi is typically within about 10% of the measured edge of absorption."], "on_the_method": {"known_error": "This sort of defect wasn't checked systematically, but donors' levels deeper than 0.1 eV were 0.4 eV from measured ones on average, and anion vacancies' 0.2 eV."}}, "run_times": {"this_property": ["Our DFT code, r²SCAN DFPT permittivity and Born charges with their ground state (80 atoms, 3×3×3 k-mesh, further k-points of its own for the field's response): 48 s on 16 vCPUs (AMD EPYC).", "Our DFT code, RPA@r²SCAN dielectric matrix at one q-point with its ground state (80 atoms, 1 k-point, 4,107 empty bands, 100 eV screening cutoff): 4.4 min on 16 vCPUs (AMD EPYC).", "Our DFT code, DD-RSH-CAM single point (80 atoms, 2×2×2 k-mesh): 4.7 min on 32 vCPUs (Intel Xeon).", "Our DFT code, DD-RSH-CAM's screened stand-in single point with band energies (80 atoms, 2×2×2 k-mesh, bands at 2 k-points): 10 min on 32 vCPUs (Intel Xeon).", "Our DFT code, r²SCAN single point (80 atoms, 3×3×3 k-mesh): 11 s on 16 vCPUs (AMD EPYC).", "Our DFT code, HSE06 single point with band energies (80 atoms, 2×2×2 k-mesh, bands at 2 k-points): 6.7 min on 32 vCPUs (Intel Xeon).", "Our DFT code, r²SCAN single point with band energies (80 atoms, 3×3×3 k-mesh, bands at 4 k-points): 14 s on 16 vCPUs (AMD EPYC).", "Our DFT code, r²SCAN DFPT Γ-point phonons, permittivity and Born charges with their ground state (80 atoms, 3×3×3 k-mesh, further k-points of its own for the field's response): 8.0 min on 16 vCPUs (AMD EPYC).", "pydefect, finite-size charge corrections, 14 runs: 2 to 3 s each on 4 vCPUs, summing to 35 s.", "Its runs, timed or not, include those on the perfect crystal, and the semilocal search for the defect's structures."]}}